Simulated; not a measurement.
{"formula": "Y3NiSi3", "space_group": "C2/m", "property": "magnetic ground state among collinear orders", "method": {"name": "r²SCAN", "program": "dft", "known_error": "On metals with no moment on V to Ni or in an f shell in our tests, it told rightly whether a magnet has a net moment or is an antiferromagnet in 4 of 7, gave moments to 7 of 18 that have no magnetic order, and made weak magnets' moments several times too large. Its competing phases and elements may have used any of our builds. Put on one zero, their energies agreed within 0.13 meV per atom in nine of ten, but about one magnetic run in fifty ended in another state."}, "notes": ["The moments are spins alone, and a site's is that within a sphere whose radius is about 0.4 of its atom's shortest bond.", "A label such as Y2 counts that element's sites, in the structure's order."], "caution": "Some of these results are doubtful; see the notes after them.", "values": {"magnetic_order": "ferromagnetic", "kind_of_order_is_decided_in_this_method": false, "net_moment_μB_per_formula_unit": 0.24, "magnetisation_T": 0.02, "site_moments_μB": {"Y2": 0.05}, "spin_polarisation_at_fermi_level_percent": -22}, "structure": {"cell": {"a": 10.375, "b": 4.192, "c": 13.579, "beta": 110.75}, "sites": [["Y", "4i", 0.0309, 0, 0.3813], ["Y", "4i", 0.1017, 0, 0.9215], ["Y", "4i", 0.2485, 0, 0.228], ["Ni", "4i", 0.2521, 0, 0.5988], ["Si", "4i", 0.3575, 0, 0.4576], ["Si", "4i", 0.3868, 0, 0.9233], ["Si", "4i", 0.4505, 0, 0.763]], "relaxed_in": "r²SCAN", "starting_structure": "a calculated one from the Open Quantum Materials Database"}, "ground_state": {"method": "r²SCAN", "program": "dft", "energy_above_hull_meV_per_atom": 31}, "notes_on_the_results": {"notes": ["The polarisation is averaged over about 0.1 eV, and is negative since it favours the minority spin.", "The crystal lies 31 meV per atom above another structure of this formula, one from our own calculations in space group C2/m too but with its atoms arranged differently.", "The magnetic order is undecided, since a rougher run with opposed spins, which are slight within the atomic spheres, ended near or below parallel spins and wasn't followed up. The values are for the lowest of the other states. DFT often gives a metal weak moments that the real one lacks, so this one's may not be real.", "No state is clearly lower than this one, of those found from seven collinear starts. One rougher run, whose opposed spins are slight within the atomic spheres, ended 1.4 meV per magnetic atom below parallel spins, and isn't counted among the other states. The atoms that count as magnetic here are 2/3 of the Y."]}}